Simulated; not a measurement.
{"series": "Binding of L, with a charge of 0, to give Ru(II) with 2 × L, at a net charge of +2", "what_changes": "the ligand L", "about": "These values are gathered from the members' own records, and the series may have further members that aren't given here. A pair of members is compared in the methods that have both. The methods disagree on it if two put it in opposite orders, each by more than any stated margin, and it's otherwise too close to tell if one is within that margin. Signs are counted likewise. A percentage is null where the mean size is within the margin. Agreement between methods doesn't show that they're right.", "quantities": [{"quantity": "log₁₀ K of binding, with 12 outer waters", "methods_and_checks": ["Single points in def2-TZVPD and SMD water, with any CCSD(T) in a local approximation (DLPNO) and near its basis limit, on B3LYP-D4's structures and vibrations of the lowest forms that a learned potential proposed, at 25 °C. Any CCSD(T) has ωB97M-V's outer waters. All methods share their arrangements, which scatter by about 6 kJ/mol a solute, so small differences between members may be chance. Against 553 binding constants that were measured, or follow from measured constants, ωB97M-V's values with 12 outer waters were 2.5 powers of ten off on average (50% of their mean size), with a mean error of +1.8. The other methods' average misses were: PBE0-D3(BJ) 3.3, r²SCAN-D4 2.9, CCSD(T) 2.5 (on 131). Between like-charged cases that differ only in the ion or the ligand, the 2741 changes were off by 67% of their measured mean size, and 92% of the 1754 of a power of ten or more had the right sign. Within one oxidation state, the 2708 changes were off by 67% of their measured mean size, and 92% of the 1736 of a power of ten or more had the right sign. The check of ωB97M-V, whose marks were 2 powers of ten, 50% and 85%, was missed."], "members": [{"member": "1,2,4-triazole, as C₂H₃N₃", "note": "[Ru(C₂H₃N₃)(H₂O)₅]²⁺ + C₂H₃N₃ ⇌ [Ru(C₂H₃N₃)₂(H₂O)₄]²⁺ + H₂O.", "ωB97M-V": 8.4, "PBE0-D3(BJ)": 9.4, "r²SCAN-D4": 10.7}, {"member": "ammonia, as NH₃", "note": "[Ru(NH₃)(H₂O)₅]²⁺ + NH₃ ⇌ [Ru(NH₃)₂(H₂O)₄]²⁺ + H₂O.", "ωB97M-V": 8.6, "PBE0-D3(BJ)": 8.8, "r²SCAN-D4": 8.4, "CCSD(T)": 9.1}, {"member": "ethanolamine, as C₂H₇NO", "note": "[Ru(C₂H₇NO)(H₂O)₄]²⁺ + C₂H₇NO ⇌ [Ru(C₂H₇NO)₂(H₂O)₂]²⁺ + 2 H₂O.", "ωB97M-V": 10.0, "PBE0-D3(BJ)": 10.4, "r²SCAN-D4": 10.5, "CCSD(T)": 11.3}, {"member": "ethylenediamine, as C₂H₈N₂", "note": "[Ru(C₂H₈N₂)(H₂O)₄]²⁺ + C₂H₈N₂ ⇌ [Ru(C₂H₈N₂)₂(H₂O)₂]²⁺ + 2 H₂O. Its record lists a doubt.", "ωB97M-V": 17.6, "PBE0-D3(BJ)": 18.7, "r²SCAN-D4": 18.5, "CCSD(T)": 19.5}, {"member": "hydroxylamine, as NH₂OH", "note": "[Ru(NH₂OH)(H₂O)₅]²⁺ + NH₂OH ⇌ [Ru(NH₂OH)₂(H₂O)₄]²⁺ + H₂O.", "ωB97M-V": 7.2, "PBE0-D3(BJ)": 9.0, "r²SCAN-D4": 9.0, "CCSD(T)": 8.0}, {"member": "imidazole, as C₃H₄N₂", "note": "[Ru(C₃H₄N₂)(H₂O)₅]²⁺ + C₃H₄N₂ ⇌ [Ru(C₃H₄N₂)₂(H₂O)₄]²⁺ + H₂O.", "ωB97M-V": 7.9, "PBE0-D3(BJ)": 8.5, "r²SCAN-D4": 10.6}, {"member": "pyrazole, as C₃H₄N₂", "note": "[Ru(C₃H₄N₂)(H₂O)₅]²⁺ + C₃H₄N₂ ⇌ [Ru(C₃H₄N₂)₂(H₂O)₄]²⁺ + H₂O.", "ωB97M-V": 8.0, "PBE0-D3(BJ)": 8.1, "r²SCAN-D4": 10.0}], "agreement": {"margin": 0.5, "all methods": {"on_each_member's_sign": {"agree": 7, "disagree": 0}, "on_each_pair's_order": {"agree": 8, "disagree": 4, "too_close_to_tell": 9}}, "PBE0-D3(BJ) against ωB97M-V": {"on_each_member's_sign": {"agree": 7, "disagree": 0}, "on_each_pair's_order": {"agree": 12, "disagree": 1, "too_close_to_tell": 8}, "mean_difference": 0.743, "mean_absolute_difference_as_percent_of_the_mean_size": 7.7, "mean_absolute_difference_in_changes_between_members_as_percent_of_their_mean_size": 20.8}, "r²SCAN-D4 against ωB97M-V": {"on_each_member's_sign": {"agree": 7, "disagree": 0}, "on_each_pair's_order": {"agree": 11, "disagree": 3, "too_close_to_tell": 7}, "mean_difference": 1.43, "mean_absolute_difference_as_percent_of_the_mean_size": 15.4, "mean_absolute_difference_in_changes_between_members_as_percent_of_their_mean_size": 37.2}, "CCSD(T) against ωB97M-V": {"on_each_member's_sign": {"agree": 4, "disagree": 0}, "on_each_pair's_order": {"agree": 6, "disagree": 0}, "mean_difference": 1.12, "mean_absolute_difference_as_percent_of_the_mean_size": 10.4, "mean_absolute_difference_in_changes_between_members_as_percent_of_their_mean_size": 14.4}}}, {"quantity": "log₁₀ K of binding, with no outer waters", "methods_and_checks": ["Single points in def2-TZVPD and SMD water, with any CCSD(T) in a local approximation (DLPNO) and near its basis limit, on B3LYP-D4's structures and vibrations of the lowest forms that a learned potential proposed, at 25 °C. Each species' form was chosen by ωB97M-V, allowing for outer waters, and so needn't be its lowest without them, or in another method. Against 553 binding constants that were measured, or follow from measured constants, ωB97M-V's values with no outer waters were 9.3 powers of ten off on average (185% of their mean size), with a mean error of +9.3. The other methods' average misses were: PBE0-D3(BJ) 10.0, r²SCAN-D4 10.1, LC-ωPBE-D3(BJ) 10.4, CCSD(T) 9.1 (on 188). Between like-charged cases that differ only in the ion or the ligand, the 2741 changes were off by 121% of their measured mean size, and 93% of the 1754 of a power of ten or more had the right sign. Within one oxidation state, the 2708 changes were off by 120% of their measured mean size, and 93% of the 1736 of a power of ten or more had the right sign. The check of ωB97M-V, whose marks were 2 powers of ten, 50% and 85%, was missed."], "members": [{"member": "1,2,4-triazole, as C₂H₃N₃", "note": "[Ru(C₂H₃N₃)(H₂O)₅]²⁺ + C₂H₃N₃ ⇌ [Ru(C₂H₃N₃)₂(H₂O)₄]²⁺ + H₂O.", "ωB97M-V": 7.0, "PBE0-D3(BJ)": 7.9, "r²SCAN-D4": 9.1, "LC-ωPBE-D3(BJ)": 7.5}, {"member": "ammonia, as NH₃", "note": "[Ru(NH₃)(H₂O)₅]²⁺ + NH₃ ⇌ [Ru(NH₃)₂(H₂O)₄]²⁺ + H₂O.", "ωB97M-V": 8.6, "PBE0-D3(BJ)": 10.0, "r²SCAN-D4": 9.5, "LC-ωPBE-D3(BJ)": 9.7, "CCSD(T)": 9.1}, {"member": "ethanolamine, as C₂H₇NO", "note": "[Ru(C₂H₇NO)(H₂O)₄]²⁺ + C₂H₇NO ⇌ [Ru(C₂H₇NO)₂(H₂O)₂]²⁺ + 2 H₂O.", "ωB97M-V": 11.4, "PBE0-D3(BJ)": 11.9, "r²SCAN-D4": 12.5, "LC-ωPBE-D3(BJ)": 12.1, "CCSD(T)": 12.7}, {"member": "ethylenediamine, as C₂H₈N₂", "note": "[Ru(C₂H₈N₂)(H₂O)₄]²⁺ + C₂H₈N₂ ⇌ [Ru(C₂H₈N₂)₂(H₂O)₂]²⁺ + 2 H₂O. Its record lists a doubt.", "ωB97M-V": 20.2, "PBE0-D3(BJ)": 21.7, "r²SCAN-D4": 21.7, "LC-ωPBE-D3(BJ)": 21.8, "CCSD(T)": 22.2}, {"member": "hydroxylamine, as NH₂OH", "note": "[Ru(NH₂OH)(H₂O)₅]²⁺ + NH₂OH ⇌ [Ru(NH₂OH)₂(H₂O)₄]²⁺ + H₂O.", "ωB97M-V": 8.1, "PBE0-D3(BJ)": 9.9, "r²SCAN-D4": 10.5, "LC-ωPBE-D3(BJ)": 9.0, "CCSD(T)": 8.8}, {"member": "imidazole, as C₃H₄N₂", "note": "[Ru(C₃H₄N₂)(H₂O)₅]²⁺ + C₃H₄N₂ ⇌ [Ru(C₃H₄N₂)₂(H₂O)₄]²⁺ + H₂O.", "ωB97M-V": 9.0, "PBE0-D3(BJ)": 10.2, "r²SCAN-D4": 11.6, "LC-ωPBE-D3(BJ)": 9.8}, {"member": "pyrazole, as C₃H₄N₂", "note": "[Ru(C₃H₄N₂)(H₂O)₅]²⁺ + C₃H₄N₂ ⇌ [Ru(C₃H₄N₂)₂(H₂O)₄]²⁺ + H₂O.", "ωB97M-V": 8.2, "PBE0-D3(BJ)": 9.4, "r²SCAN-D4": 10.9, "LC-ωPBE-D3(BJ)": 8.7}], "agreement": {"margin": 0.5, "all methods": {"on_each_member's_sign": {"agree": 7, "disagree": 0}, "on_each_pair's_order": {"agree": 15, "disagree": 2, "too_close_to_tell": 4}}, "PBE0-D3(BJ) against ωB97M-V": {"on_each_member's_sign": {"agree": 7, "disagree": 0}, "on_each_pair's_order": {"agree": 16, "disagree": 0, "too_close_to_tell": 5}, "mean_difference": 1.21, "mean_absolute_difference_as_percent_of_the_mean_size": 11.7, "mean_absolute_difference_in_changes_between_members_as_percent_of_their_mean_size": 11.3}, "r²SCAN-D4 against ωB97M-V": {"on_each_member's_sign": {"agree": 7, "disagree": 0}, "on_each_pair's_order": {"agree": 16, "disagree": 0, "too_close_to_tell": 5}, "mean_difference": 1.9, "mean_absolute_difference_as_percent_of_the_mean_size": 18.3, "mean_absolute_difference_in_changes_between_members_as_percent_of_their_mean_size": 19.8}, "LC-ωPBE-D3(BJ) against ωB97M-V": {"on_each_member's_sign": {"agree": 7, "disagree": 0}, "on_each_pair's_order": {"agree": 17, "disagree": 0, "too_close_to_tell": 4}, "mean_difference": 0.871, "mean_absolute_difference_as_percent_of_the_mean_size": 8.4, "mean_absolute_difference_in_changes_between_members_as_percent_of_their_mean_size": 10.0}, "CCSD(T) against ωB97M-V": {"on_each_member's_sign": {"agree": 4, "disagree": 0}, "on_each_pair's_order": {"agree": 5, "disagree": 0, "too_close_to_tell": 1}, "mean_difference": 1.12, "mean_absolute_difference_as_percent_of_the_mean_size": 9.3, "mean_absolute_difference_in_changes_between_members_as_percent_of_their_mean_size": 13.0}}}, {"quantity": "the product's shortest bond from the centre to that ligand, in Å", "methods_and_checks": ["B3LYP-D4 in C-PCM water, with no outer waters. Each species' form was chosen by ωB97M-V, allowing for outer waters, and so needn't be its lowest without them, or in another method."], "members": [{"member": "1,2,4-triazole, as C₂H₃N₃", "note": "In [Ru(C₂H₃N₃)₂(H₂O)₄]²⁺.", "B3LYP-D4": 2.018}, {"member": "ammonia, as NH₃", "note": "In [Ru(NH₃)₂(H₂O)₄]²⁺.", "B3LYP-D4": 2.102}, {"member": "ethanolamine, as C₂H₇NO", "note": "In [Ru(C₂H₇NO)₂(H₂O)₂]²⁺.", "B3LYP-D4": 2.09}, {"member": "ethylenediamine, as C₂H₈N₂", "note": "In [Ru(C₂H₈N₂)₂(H₂O)₂]²⁺.", "B3LYP-D4": 2.096}, {"member": "hydroxylamine, as NH₂OH", "note": "In [Ru(NH₂OH)₂(H₂O)₄]²⁺.", "B3LYP-D4": 2.06}, {"member": "imidazole, as C₃H₄N₂", "note": "In [Ru(C₃H₄N₂)₂(H₂O)₄]²⁺.", "B3LYP-D4": 2.034}, {"member": "pyrazole, as C₃H₄N₂", "note": "In [Ru(C₃H₄N₂)₂(H₂O)₄]²⁺.", "B3LYP-D4": 2.025}]}]}